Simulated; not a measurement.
{"formula": "Ag2ZrF6", "space_group": "P2_1/c", "property": "electric field gradients and quadrupole couplings", "method": {"name": "r²SCAN", "program": "dft", "known_error": "In our tests on 74 crystals, 83 quadrupole couplings of various elements lay typically 10% from the measured ones, and within 25% four times in five, though small ones can be far off."}, "notes": ["The gradients are for atoms at rest. Vzz is the tensor's principal value of largest size. A coupling is the size of eQVzz/h, for the isotope's tabulated quadrupole moment Q (Stone, IAEA, INDC(NDS)-0833, 2021). A site's number counts its element's sites in the structure's order.", "The remaining notes are on the crystal's structure and ground state.", "r²SCAN puts Cu's and Ag's filled d levels too high, so such a compound's gap is typically 1 to 2 eV too narrow, and can close."], "caution": "Some of these results are doubtful; see the notes after them.", "values": {"sites": {"Ag": {"Vzz_1e21_V_per_m2": 3.29, "asymmetry": 0.7}, "Zr": {"Vzz_1e21_V_per_m2": 3.62, "asymmetry": 0.38, "Vzz_axis": "at 80° to its shortest bond (to F)", "isotope": "91Zr", "quadrupole_coupling_size_MHz": 15.4, "highest_NQR_line_MHz": 4.5}, "F1": {"Vzz_1e21_V_per_m2": -3.67, "asymmetry": 0.72}, "F2": {"Vzz_1e21_V_per_m2": -3.79, "asymmetry": 0.86}, "F3": {"Vzz_1e21_V_per_m2": -1.43, "asymmetry": 0.03}}}, "structure": {"cell": {"a": 5.923, "b": 6.027, "c": 9.687, "beta": 118.16}, "sites": [["Ag", "4e", 0.3236, 0.0721, 0.7697], ["Zr", "2a", 0, 0, 0], ["F", "4e", 0.0371, 0.106, 0.2069], ["F", "4e", 0.2445, 0.7531, 0.6079], ["F", "4e", 0.3136, 0.1794, 0.0401]], "relaxed_in": "r²SCAN", "starting_structure": "a calculated one from the Alexandria database"}, "ground_state": {"method": "r²SCAN", "program": "dft", "energy_above_hull_meV_per_atom": 80, "magnetic_order": "none"}, "notes_on_the_results": {"notes": ["Where the asymmetry is near 1, Vzz's sign and axis say little.", "The remaining notes are on the crystal's structure and ground state.", "The crystal lies 80 meV per atom above another structure of this formula, one built by analogy with a form of K₂ZrF₆, in space group C2/c."]}, "run_times": {"this_property": ["r²SCAN single point with electric field gradients (18 atoms, 120 k-points): 9 s on 16 vCPUs (AMD EPYC)."]}}